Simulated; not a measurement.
{"formula": "Zr6P5", "space_group": "C2/m", "property": "relaxed structure and formation energy", "method": {"name": "r²SCAN", "program": "dft", "known_error": "On compounds other than oxides and halides in our tests, it missed measured formation enthalpies by 0.06 eV per atom and volumes by 1.6% on average. Its competing phases and elements may have used any of our builds. Put on one zero, their energies agreed within 0.13 meV per atom in nine of ten, but about one magnetic run in fifty ended in another state."}, "notes": ["A learned potential took the relaxation's first steps, and DFT finished it. No distortion of lower symmetry was looked for, except any that an order of spins or orbitals brings, so the crystal may be unstable against one.", "The hull is built from a list of measured and predicted phases of these elements, in the same method. Most of those were relaxed by a learned potential and then loosely by DFT, which in a few left the potential's cell as it was.", "In our tests the cohesive energies of 22 transition metals missed by 0.4 eV per atom on average, and a compound carries its elements' errors in proportion.", "The states at the Fermi level are averaged over about 0.1 eV.", "A label such as Zr1 counts that element's sites, in the structure's order.", "The formation energy is relative to ω-Zr (lower in r²SCAN than its usual form) and black P (measured enthalpies usually start from red P or else from white P, which lies higher).", "Our list of phases has no other structure of this formula, so none was compared."], "values": {"formation_energy_eV_per_atom": -1.417, "energy_above_hull_meV_per_atom": 63, "cohesive_energy_eV_per_atom": 6.06, "band_gap_eV": 0.0, "states_at_fermi_level_per_eV_per_atom": 0.48, "unenhanced_sommerfeld_coefficient_mJ_per_K2_per_mol_of_atoms": 1.14, "density_g_per_cm3": 5.38, "volume_Å3_per_atom": 19.71, "magnetic_order": "none", "dimensions_of_bonding": 3, "is_polar": false, "nearest_neighbours_Å": {"Zr–P": 2.5}, "neighbours": {"Zr1": "5 P (1 at 2.50, 2 at 2.61 and 2 at 2.62 Å) and 8 Zr at 3.61 to 3.74 Å", "Zr2": "5 P (1 at 2.54, 2 at 2.60 and 2 at 2.66 Å) and 8 Zr at 3.61 to 3.67 Å", "P1": "6 Zr (2 at 2.50 and 4 at 2.66 Å)", "P2": "6 Zr (2 at 2.54, 2 at 2.61 and 2 at 2.66 Å)", "P3": "6 Zr (4 at 2.60 and 2 at 2.62 Å)"}, "lowest_mixture_of_other_formulas": [{"formula": "ZrP", "space_group": "P6_3/mmc", "share_of_atoms": 0.545, "formation_energy_eV_per_atom": -1.557, "structure_is_from": "the Materials Project"}, {"formula": "Zr3P2", "space_group": "Pnma", "share_of_atoms": 0.455, "formation_energy_eV_per_atom": -1.387, "structure_is_by_analogy": true}], "energy_above_that_mixture_meV_per_atom": 63}, "structure": {"cell": {"a": 6.43, "b": 11.106, "c": 6.436, "beta": 109.34}, "sites": [["Zr", "4i", 0.2372, 0, 0.7615], ["Zr", "8j", 0.2405, 0.1756, 0.2458], ["P", "2a", 0, 0, 0], ["P", "4g", 0, 0.3357, 0], ["P", "4h", 0, 0.1659, 0.5]], "relaxed_in": "r²SCAN", "before_relaxation": {"source": "a calculated one from the Alexandria database", "space_group": "C2/m", "cell": {"a": 6.438, "b": 11.116, "c": 6.449, "beta": 109.3}, "sites": [["Zr", "4i", 0.2382, 0, 0.7611], ["Zr", "8j", 0.2414, 0.1752, 0.2459], ["P", "2a", 0, 0, 0], ["P", "4g", 0, 0.3355, 0], ["P", "4h", 0, 0.1657, 0.5]]}}, "notes_on_the_results": {"notes": ["Through its 5 P, each Zr shares edges with 8 Zr, and corners with 9 Zr (Zr–P–Zr 94 to 180°).", "No lower state came from starting with parallel spins."]}, "run_times": {"relaxation_and_ground_state": ["The learned potential PET-MAD, first guess at the structure, which DFT may not use (11 atoms): 14 s on 4 vCPUs (AMD EPYC).", "r²SCAN single point, 2 runs (11 atoms): 8 s (180 k-points, light settings) and 13 s (36 k-points, spin-polarised) on 4 vCPUs (AMD EPYC).", "r²SCAN single point, 3 runs (11 atoms): from 8 s (180 k-points, spin-polarised, light settings) to 11 s (8×8×8 k-mesh) on 16 vCPUs (AMD EPYC), summing to 27 s.", "r²SCAN relaxation (11 atoms, 192 k-points, 6 steps): 13 s on 16 vCPUs (AMD EPYC).", "r²SCAN single point with band energies (11 atoms, 6×6×6 k-mesh, bands at 282 k-points): 15 s on 16 vCPUs (AMD EPYC).", "Together these used 17 vCPU-minutes."]}}